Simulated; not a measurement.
{"material": "amorphous As₃₀Ge₂₄Te₂₆S₂₀", "nominal_atomic_percent": {"As": 30.0, "Ge": 24.0, "S": 20.0, "Te": 26.0}, "how_its_cells_were_made": "A learned potential (a NEP) cooled 6 melts of about 100 atoms (starting temperature 1200 K) at 0.7 K/ps, under 0.3 GPa, and another, PET-MAD, annealed them. VASP, in r²SCAN+rVV10 without spin, then relaxed each glass's atoms and volume at 0 K. The melts were cooled under a load, which was chosen to bring six trial glasses near their measured densities. So fast a quench leaves more disorder than a real glass has, and the composition may really crystallise or unmix.", "cells": 6, "density": {"method": "The volume that VASP's r²SCAN+rVV10 gave after the learned potential's quench.", "known_error": "It was about 4% under the measured density in 32 chalcogenide glasses and films.", "g_per_cm3": 4.56}, "thermal_conductivity": {"method": "Calculated by the harmonic theory of Allen and Feldman, in r²SCAN+rVV10 without spin, by our plane-wave PAW DFT code. That relaxed each cell's atoms again at its volume, to 0.003 eV/Å, and found its force constants by perturbation theory, at 300 eV and Γ. They were interpolated to 4×4×4 wavevectors, with the long-ranged forces of the Born charges. A mode's diffusivity sums its couplings to the others by the heat flux, and we gave that sum's delta function a Gaussian's standard deviation of 0.44 to 0.46 meV, which is four spacings of the lower half of the modes. The modes have Bose–Einstein statistics, and the structure is frozen at every temperature. Anharmonicity, the long free paths of sound waves, any electrons' heat and a film's interfaces are left out.", "known_error": "It usually reads low, and it failed its check on changes. For about 35 chalcogenide glasses and films at room temperature, it gave a median of about 0.75 of the measured value, and 0.6 to 1.15 for eight in ten. Most bulk selenides read about 0.7, as did Ge₂Sb₂Te₅, the best-measured film, while one laboratory's films and two Te-rich glasses mostly read high. It followed the changes among bulk Ge–Ga–Se glasses, but among like tellurides it did worse than assuming none. Other temperatures are unchecked, and many such glasses soften or crystallise below 600 K.", "numerical_tests": "In tests on about ten chalcogenide cells, another k-point moved the value at 300 K by up to 4%, and the recommended 500 eV by about 1% at most. Leaving out the Born charges' forces lowered it by 2 to 6%. VASP's force constants, with our own sum, gave 7% more in one cell. Twice the atoms moved GeSe₂'s by −1 ± 3%.", "cautions": ["Some of these results are doubtful; see the notes after them."], "at_300_k_w_per_m_k": 0.152, "its_standard_error_over_the_cells": 0.004, "by_cell_at_300_k_w_per_m_k": {"1": 0.157, "2": 0.136, "3": 0.154, "4": 0.166, "5": 0.15, "6": 0.149}, "thermal_diffusivity_at_300_k_mm2_per_s": 0.113, "by_temperature_w_per_m_k": {"100 K": 0.138, "150 K": 0.146, "200 K": 0.149, "250 K": 0.151, "300 K": 0.152, "400 K": 0.153, "500 K": 0.154, "600 K": 0.154}, "notes_on_the_results": {"cautions": ["In cells 4 and 5, some interpolated modes away from Γ are imaginary, and are left out."]}}, "minimum_thermal_conductivity": {"method": "Cahill and Pohl's formula, for comparison, with the speeds of sound from Voigt's averages of VASP's r²SCAN+rVV10 elastic constants. For those a learned potential proposed how the ions follow a strain.", "known_error": "It reads high. For about 35 chalcogenides, the value at 300 K was a median 1.3 times the measured one, and 1.1 to 2.1 for eight in ten. Such cells' Young's moduli average about 14% under the measured ones, so the speeds are probably a little low.", "longitudinal_and_transverse_speeds_km_per_s": [2.53, 1.38], "at_300_k_w_per_m_k": 0.31, "at_high_temperature_w_per_m_k": 0.31}, "thermodynamics": {"method": "Our harmonic sums over the same r²SCAN+rVV10 modes of our DFT code, at constant volume.", "known_error": "They weren't checked against measurements. They leave out anharmonicity, expansion, the glass transition and the configurational entropy.", "heat_capacity_j_per_g_k": {"100 K": 0.21, "150 K": 0.253, "200 K": 0.275, "250 K": 0.287, "300 K": 0.295, "400 K": 0.303, "500 K": 0.307, "600 K": 0.309}, "vibrational_entropy_at_300_k_j_per_k_and_mole_of_atoms": 39.3, "zero_point_energy_mev_per_atom": 28.9}, "vibrations": {"method": "Our sums over the same harmonic r²SCAN+rVV10 modes and Allen–Feldman diffusivities of our DFT code, with the cells pooled. A participation ratio is 1 where all atoms share a mode's energy equally.", "known_error": "They weren't checked against measurements. In four cells of various glasses, VASP's wavenumbers agreed within about 5 cm⁻¹ (root mean square). So small a cell describes the lowest band poorly, and overstates a localised mode's participation ratio.", "columns": ["per cent of the modes", "their mean diffusivity in mm²/s", "per cent of the conductivity at 300 K", "their mean participation ratio at Γ", "per cent of the infrared intensity at Γ, by the Born charges of every cell"], "by_wavenumber_per_cm": {"0 to 50": [14.3, 0.325, 43.6, 0.35, 2.0], "50 to 100": [24.2, 0.171, 38.4, 0.42, 6.8], "100 to 150": [15.8, 0.071, 10.3, 0.28, 10.0], "150 to 200": [13.7, 0.028, 3.4, 0.15, 12.2], "200 to 250": [15.5, 0.022, 2.9, 0.12, 11.8], "250 to 300": [5.1, 0.009, 0.4, 0.05, 10.7], "300 to 350": [5.4, 0.016, 0.7, 0.05, 25.7], "350 to 400": [5.5, 0.01, 0.4, 0.05, 19.2], "400 to 450": [0.6, 0.003, 0.0, 0.04, 1.4]}}, "dielectric_response": {"method": "Perturbation theory in r²SCAN+rVV10 by our DFT code, on one shifted k-point, with the ions' part from the harmonic modes at Γ. One soft mode can dominate that part in a cell, so these are medians over every cell.", "known_error": "These weren't checked against measurements, and defect levels in a quenched cell's gap can inflate them. In 99 chalcogenide cells the electronic constant was a median 6% above that of a method in VASP, and the static one 9%. In every cell, the program warned that the k-points may be too few for this response.", "electronic_dielectric_constant": 11.8, "static_dielectric_constant": 18.2, "mean_born_charges_e": {"As": 0.34, "Ge": 2.2, "S": -1.95, "Te": -0.95}}, "run_times": ["r²SCAN+rVV10 relaxation, perturbation theory with a field and Allen–Feldman sums in our DFT code, 6 runs (100 atoms): 660 to 1,046 s each on 16 vCPUs (AMD EPYC)."]}